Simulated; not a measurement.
{"formula": "ZnSiAs2", "space_group": "I-42d", "property": "pair of antisites", "of": {"defect": "Si and Zn on each other's sites", "charge": 0}, "method": {"name": "r²SCAN supercell, relaxed in a fixed cell", "program": "dft", "known_error": "It wasn't checked against measurement; in seven tests a larger cell changed it by up to 0.34 eV, and may change it by more where the two atoms aren't neighbours or leave their sites."}, "notes": ["Two nearby atoms of unlike elements, from among As, Si and Zn, were exchanged in a supercell of 64 atoms that repeats every 11.2 Å, and all atoms were relaxed in the fixed cell.", "Only the neutral defect was calculated, though in a crystal with a gap a charged one may cost less.", "The remaining notes are on the crystal's structure and ground state.", "The gap in r²SCAN is typically 20 to 30% too narrow, by our tests."], "values": {"energy_to_exchange_two_nearby_atoms_eV": 1.16}, "structure": {"cell": {"a": 5.606, "c": 10.926}, "sites": [["Zn", "4a", 0, 0, 0], ["Si", "4b", 0, 0, 0.5], ["As", "8d", 0.2628, 0.25, 0.125]], "relaxed_in": "r²SCAN", "starting_structure": "a calculated one from the Materials Project"}, "ground_state": {"method": "r²SCAN", "program": "dft", "energy_above_hull_meV_per_atom": 0, "magnetic_order": "none"}, "notes_on_the_results": {"notes": ["The cheapest pair is Si–Zn (3.96 Å), whose exchange takes 1.16 eV.", "The mean distance to the atoms that were nearest to each site goes from 2.37 to 2.41 Å with Zn on Si's site and from 2.45 to 2.41 Å with Si on Zn's site.", "The crystal's gap in r²SCAN is 1.43 eV, and the swap leaves no level deep in it, and no free electrons or holes.", "A learned potential (PET-OMat) gave DFT its first guesses, and found no other low minimum by pushing the atoms around this pair, leaving aside any in which it goes back. Also relaxed: Si–Zn (3.91 Å), 0.04 eV higher; As–Si (2.37 Å), 0.63 eV higher. A further pair was relaxed only with that potential, which puts As–Zn (2.45 Å) higher, though it can misrank them."]}, "run_times": {"this_property": ["The learned potential PET-OMat, relaxations of a supercell with an antisite pair (64 atoms, 4 defect positions): 32 s on 16 vCPUs (AMD EPYC).", "r²SCAN relaxation in a fixed cell, 4 runs (64 atoms, 9 k-points): from 1.7 min to 4.7 min (both of those: 3 steps) on 16 vCPUs, summing to 11 min.", "r²SCAN single point, 8 runs (64 atoms): from 65 s (16 k-points) to 6.1 min (9 k-points, spin-polarised) on 16 vCPUs, summing to 37 min.", "r²SCAN single point, 2 runs (8 atoms): 4 s (72 k-points) and 6 s (128 k-points) on 4 vCPUs (AMD EPYC).", "Together these used 13 vCPU-hours.", "Its runs, timed or not, include those on the perfect crystal."]}}